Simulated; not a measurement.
{"formula": "Sr4Ga(CN2)N3", "space_group": "P2_1/c", "property": "surface energy and band edges", "of": {"face": "(0 0 1)", "termination": "half a plane of Sr, with half a plane of Sr at 0.16 Å, N at 0.43 Å, 2 N at 1.17 Å, Sr at 1.34 Å, SrGaCN at 1.69 Å, N at 1.91 Å, N at 2.01 Å, SrGaCN at 2.23 Å, Sr at 2.57 Å, 2 N at 2.75 Å, N at 3.48 Å and 2 Sr at 3.72 Å beneath it as cut"}, "method": {"name": "r²SCAN on a slab, with HSE06 for the band edges that are marked so", "program": "dft", "known_error": "In our tests on ten faces, ionisation energies were on average 0.4 eV off in HSE06 and 0.8 in r²SCAN, and up to 1.1 and 1.7 too low (MgO), and seven faces' affinities 0.3 and 0.4 eV off on average, and up to 0.9 and 1.2; the surface energy is untested."}, "notes": ["The band edges are the crystal's own, and leave out the face's states in the gap.", "The cut isn't flat, but goes round some atoms.", "The cut breaks 18.0 Sr–N (2.48 to 2.86 Å) and 2.0 Sr–C (2.89 Å) bonds per nm², for the two new faces together.", "The slab is bare and stoichiometric. A learned potential (PET-OMat) chose its cut and starting positions, from which r²SCAN relaxed it, with its middle held. A reconstruction may have been missed.", "The remaining notes are on the crystal's structure and ground state.", "The gap in r²SCAN is typically 20 to 30% too narrow, by our tests."], "caution": "Some of these results are doubtful; see the notes after them.", "structure": {"cell": {"a": 13.493, "b": 7.43, "c": 7.439, "beta": 97.99}, "sites": [["Sr", "4e", 0.0189, 0.2487, 0.4943], ["Sr", "4e", 0.1799, 0.5286, 0.7834], ["Sr", "4e", 0.3293, 0.1562, 0.6666], ["Sr", "4e", 0.3541, 0.6795, 0.5156], ["Ga", "4e", 0.1445, 0.5165, 0.2911], ["C", "4e", 0.4536, 0.0527, 0.2956], ["N", "4e", 0.0039, 0.5052, 0.2568], ["N", "4e", 0.2186, 0.6538, 0.1414], ["N", "4e", 0.2226, 0.1406, 0.9571], ["N", "4e", 0.3773, 0.0048, 0.3564], ["N", "4e", 0.4757, 0.6055, 0.2775]], "relaxed_in": "r²SCAN", "starting_structure": "a measured one from the Crystallography Open Database", "slab": {"atoms": 132, "thickness_A": 22.1, "surface_cell": {"a": 7.43, "b": 13.49, "gamma": 90.0}}}, "values": {"surface_energy_J_per_m2": 0.93, "ionisation_energy_eV": 2.17, "electron_affinity_eV": 0.25, "ionisation_energy_hse06_eV": 2.57, "electron_affinity_hse06_eV": 0.0, "gap_at_face_eV": 1.14, "empty_surface_states_below_conduction_bottom_eV": 0.78, "tensile_surface_stress_averaged_over_directions_N_per_m": -0.1, "outer_atoms_move_out_from_slab_middle_A": {"Sr": -0.34}}, "ground_state": {"method": "r²SCAN", "program": "dft", "energy_above_hull_meV_per_atom": 0, "magnetic_order": "none"}, "notes_on_the_results": {"notes": ["The lowest of the face's empty states lies only 1.03 eV under the vacuum level, and so may reach well outside the face.", "Another cut of this face gives 0.98 J/m²."]}, "run_times": {"this_property": ["The learned potential PET-OMat, first guess at the structure, which DFT may not use (44 atoms): 15 s on 4 vCPUs (AMD EPYC).", "The learned potential PET-OMat, screening and relaxations of candidate slabs, 5 runs: from 3.9 min (at most 128 atoms, 1 face) to 25 min (at most 200 atoms, 8 faces) on 16 vCPUs (AMD EPYC), summing to 52 min.", "r²SCAN relaxation in a fixed cell, 9 runs (cell with vacuum): from 29 s (44 atoms, 9 k-points, 6 steps) to 2.4 min (132 atoms, 6 k-points, 7 steps) on 16 vCPUs (AMD EPYC), summing to 14 min.", "r²SCAN single point, 17 runs: from 12 s (44 atoms, 24 k-points) to 2.6 min (132 atoms, 12 k-points, cell with vacuum) on 16 vCPUs (AMD EPYC), summing to 14 min.", "r²SCAN single point (44 atoms, 4 k-points, cell with vacuum): 34 s on 4 vCPUs (AMD EPYC).", "r²SCAN single point with band energies, 4 runs (cell with vacuum): from 92 s (88 atoms, 9 k-points, bands at 16 k-points) to 6.2 min (132 atoms, 12 k-points, bands at 17 k-points) on 16 vCPUs (AMD EPYC), summing to 15 min.", "r²SCAN single point with band energies, 2 runs (44 atoms, 12 k-points, bands at 1 k-point): 28 to 46 s each on 4 vCPUs (AMD EPYC).", "HSE06 single point with band energies (44 atoms, 12 k-points, bands at 1 k-point): 35 s on 32 vCPUs (AMD EPYC).", "HSE06 single point, 4 runs (cell with vacuum): from 53 s (44 atoms, 4 k-points) to 9.0 min (88 atoms, 6 k-points) on 16 vCPUs (AMD EPYC), summing to 17 min.", "Together these used 30 vCPU-hours.", "These runs were for 5 cuts of its faces together."]}}